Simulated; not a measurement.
{"formula": "BaCrSi4O10", "space_group": "P4/ncc", "property": "band gap", "method": {"name": "HSE06, without phonons or spin–orbit coupling", "program": "dft", "known_error": "In our tests on 44 magnetic insulators of 3d metals, HSE06 missed the measured gap, mostly an edge of absorption, by 0.7 eV on average, and was usually too wide."}, "notes": ["Excitations within a partly filled d shell can absorb light far below this gap.", "The remaining notes are on the crystal's structure and ground state.", "r²SCAN+U can choose the wrong magnetic order, or give one to a crystal that really has none."], "caution": "The crystal's structure or ground state is in some doubt; see the notes after the results.", "structure": {"origin_choice": 2, "cell": {"a": 7.546, "c": 16.19}, "sites": [["Ba", "4b", 0.75, 0.25, 0], ["Cr", "4c", 0.25, 0.25, 0.0924], ["Si", "16g", 0.0174, 0.0664, 0.3456], ["O", "8f", 0.5285, 0.4715, 0.25], ["O", "16g", 0.0035, 0.2206, 0.8631], ["O", "16g", 0.0235, 0.1139, 0.0903]], "relaxed_in": "r²SCAN+U (U = 1 eV on Cr)", "starting_structure": "a measured one from the Crystallography Open Database"}, "values": {"band_gap_eV": 4.26, "gap_type": "direct", "valence_top_at": "Γ", "conduction_bottom_at": "Γ", "least_direct_gap_eV": 4.26, "sizes_of_the_largest_moments_within_atomic_spheres_μB": {"Cr": 3.03}}, "ground_state": {"method": "r²SCAN+U", "program": "dft", "energy_above_hull_meV_per_atom": 6, "band_gap_eV": 3.17, "magnetic_order": "antiferromagnetic", "kind_of_order_is_decided_in_this_method": false}, "notes_on_the_results": {"notes": ["The remaining notes are on the crystal's structure and ground state.", "The magnetic order is undecided, since the lowest states are too close to rank with confidence.", "The gap depends on the order: in r²SCAN+U and on the same k-points, another state, with a net moment of 4.0 μB per formula unit, has a gap that is 0.21 eV narrower."]}, "run_times": {"this_property": ["HSE06 single point with band energies (64 atoms, 8 k-points, bands at 3 k-points, spin-polarised): 2.7 min on 32 vCPUs (AMD EPYC)."]}}